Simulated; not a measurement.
{"material": "monolayer SnSe₂ on Ti₂CCl₂", "family": "contacts to monolayer semiconductors", "design": {"channel": "SnSe2", "contact": "Ti2CCl2", "face": null}, "system": "monolayer SnSe₂ on Ti₂CCl₂", "channel": "SnSe₂", "contact": "Ti₂CCl₂", "contact_structure": "chlorine-ended MXene", "contact_face": "(0001)", "method": "One unstrained sheet on a slab of the contact, relaxed in r²SCAN+rVV10 by our DFT code, with 0.1 eV of Gaussian smearing, from a structure that the learned potential PET-MAD had chosen and relaxed. The free sheet's HSE06 band edges, with spin–orbit shifts from r²SCAN in VASP, are placed by the electrostatic potential at the sheet's innermost atoms. The values are the cells' weighted mean.", "check_against_measurements": {"summary": "Against published spectra of 18 monolayers on clean conductors (such as those of Bruix et al.), hole barriers were 0.20 eV off (root mean square, and 0.64 at worst), and the change from one channel to another 0.13 eV off, while three monolayer transistors' electron barriers (Xing et al. and Liu et al.) were 0.16 to 0.63 eV under the calculated ones. The change from one contact to another is much less sure: in those spectra it was 0.23 eV off, no better than predicting no change (0.20), and in devices, mostly of thicker flakes that were calculated as one sheet, it was 0.34 eV off against 0.42, a gain that rests on one laboratory's series, with only 5 of 14 large calculated changes measured at half their size or more. One more measured contact gave no result, as its relaxation didn't settle. A later comparison, with one spectrum each of MoSSe, WSSe, PtTe₂, phosphorene, arsenene and PbI₂ (such as that of Sakano et al.), was worse: their hole barriers were 0.38 eV off (0.73 for phosphorene), and a change of channel 0.41 eV, against 0.73 for predicting none. Beyond those, only the dichalcogenides of Mo and W, PtSe₂, InSe and GaSe were compared. The other properties, the metallic compounds and most of the other contacts weren't.", "properties": {"electron barrier": {"bar": "missed, with an error of 0.23 eV in a change of contact in spectra, against 0.20 for predicting no change, though it met the bar in devices and, over all the spectra, for a change of channel", "least_change_taken_as_resolved": "0.45 eV"}, "hole barrier": {"bar": "missed, with an error of 0.23 eV in a change of contact in spectra, against 0.20 for predicting no change, though it met the bar in devices and, over all the spectra, for a change of channel", "least_change_taken_as_resolved": "0.45 eV"}}, "failed": {"a barrier's change between two contacts, against spectra": "an error in a change of 0.23 eV, against a bar of 0.40 and 0.20 for predicting no change, though it beat that against devices"}}, "limits": "This is an ideal, clean and static contact to an undoped sheet, unlike a metal that is evaporated straight onto one. The free sheet's edges are moved rigidly, which leaves out the contact's screening of the gap and the mixing of their states. Barriers read from transistors can be far lower. Only pure Fe, Co and Ni have spin, and no charge density wave is looked for, though a contact's free top layer can relax into one. The sheet can shift one thin slab's work function by up to about 0.3 eV.", "definitions": "The electron barrier is the sheet's conduction edge less the Fermi level, and the hole barrier the Fermi level less its valence edge. The spacing is between the two facing planes of atoms. The work of separation parts the two without letting either relax.", "free_sheet": {"structure": "1T", "lattice_A": [3.816, 3.816], "ionisation_energy_eV": 6.482, "electron_affinity_eV": 5.047}, "values": {"electron_barrier_eV": 0.202, "hole_barrier_eV": 1.233, "work_function_of_slab_underside_eV": 4.626, "vacuum_level_change_on_adding_sheet_eV": 0.627, "rigid_work_of_separation_J_per_m2": 0.234, "spacing_between_outer_planes_A": 3.424}, "cells": [{"contact_thickness": "2 layers", "contact_strains": [0.028, 0.028], "area_A2": 37.84, "weight": 0.305, "values": {"electron_barrier_eV": 0.23, "hole_barrier_eV": 1.205, "work_function_of_slab_underside_eV": 4.815, "vacuum_level_change_on_adding_sheet_eV": 0.466, "rigid_work_of_separation_J_per_m2": 0.219, "spacing_between_outer_planes_A": 3.426}, "largest_force_eV_per_A": 0.002, "structure_from_learned_potential": {"cell_A": [[0.0, 6.61, 0.0], [-5.724, -3.305, 0.0], [0.0, 0.0, 34.686]], "symbols": ["Sn", "Se", "Se", "Sn", "Se", "Se", "Sn", "Se", "Se", "Cl", "Cl", "Cl", "Cl", "Ti", "Ti", "Ti", "Ti", "C", "C", "C", "C", "Ti", "Ti", "Ti", "Ti", "Cl", "Cl", "Cl", "Cl", "Cl", "Cl", "Cl", "Cl", "Ti", "Ti", "Ti", "Ti", "C", "C", "C", "C", "Ti", "Ti", "Ti", "Ti", "Cl", "Cl", "Cl", "Cl"], "positions_A": [[-4.529, -0.238, 26.107], [-4.53, 1.966, 27.683], [-2.62, 0.859, 24.53], [-0.712, -0.237, 26.109], [-0.715, 1.967, 27.683], [1.194, 0.868, 24.523], [-2.622, 3.069, 26.106], [-2.624, 5.27, 27.686], [-0.717, 4.176, 24.528], [0.005, 3.3, 21.076], [-2.866, 1.664, 21.069], [-0.008, -0.003, 21.083], [-2.861, -1.648, 21.086], [-0.956, 4.959, 19.448], [-3.819, 3.311, 19.446], [-0.954, 1.653, 19.445], [-3.816, 0.001, 19.445], [-1.908, 3.307, 18.35], [-4.77, 1.654, 18.35], [-1.908, 0.002, 18.35], [-4.77, -1.651, 18.35], [0.001, 3.309, 17.257], [-2.862, 1.657, 17.257], [0.0, 0.003, 17.258], [-2.861, -1.649, 17.258], [-0.954, 4.957, 15.624], [-3.816, 3.305, 15.624], [-0.954, 1.652, 15.624], [-3.816, 0.0, 15.624], [0.0, 3.305, 12.465], [-2.862, 1.652, 12.465], [0.0, 0.0, 12.465], [-2.862, -1.652, 12.465], [-0.954, 4.957, 10.825], [-3.816, 3.305, 10.825], [-0.954, 1.652, 10.825], [-3.816, 0.0, 10.825], [-1.908, 3.305, 9.733], [-4.77, 1.652, 9.733], [-1.908, 0.0, 9.733], [-4.77, -1.652, 9.733], [0.0, 3.305, 8.639], [-2.862, 1.652, 8.639], [0.0, 0.0, 8.639], [-2.862, -1.652, 8.639], [-0.954, 4.957, 7.0], [-3.816, 3.305, 7.0], [-0.954, 1.652, 7.0], [-3.816, 0.0, 7.0]]}, "structure_after_dft": {"cell_A": [[0.0, 6.61, 0.0], [-5.724, -3.305, 0.0], [0.0, 0.0, 34.686]], "symbols": ["Sn", "Se", "Se", "Sn", "Se", "Se", "Sn", "Se", "Se", "Cl", "Cl", "Cl", "Cl", "Ti", "Ti", "Ti", "Ti", "C", "C", "C", "C", "Ti", "Ti", "Ti", "Ti", "Cl", "Cl", "Cl", "Cl", "Cl", "Cl", "Cl", "Cl", "Ti", "Ti", "Ti", "Ti", "C", "C", "C", "C", "Ti", "Ti", "Ti", "Ti", "Cl", "Cl", "Cl", "Cl"], "positions_A": [[-4.529, -0.24, 26.038], [-4.528, 1.964, 27.614], [-2.618, 0.856, 24.462], [-0.714, -0.239, 26.042], [-0.714, 1.967, 27.614], [1.194, 0.864, 24.454], [-2.622, 3.069, 26.036], [-2.624, 5.268, 27.619], [-0.716, 4.174, 24.458], [0.006, 3.298, 21.029], [-2.865, 1.662, 21.023], [-0.006, -0.004, 21.036], [-2.859, -1.651, 21.04], [-0.954, 4.957, 19.39], [-3.817, 3.308, 19.39], [-0.954, 1.652, 19.388], [-3.815, -0.001, 19.389], [-1.908, 3.305, 18.319], [-4.77, 1.653, 18.319], [-1.908, -0.0, 18.319], [-4.77, -1.652, 18.318], [0.0, 3.305, 17.25], [-2.862, 1.653, 17.25], [-0.0, -0.0, 17.25], [-2.862, -1.652, 17.251], [-0.954, 4.957, 15.605], [-3.816, 3.305, 15.605], [-0.954, 1.652, 15.605], [-3.816, 0.0, 15.605], [0.0, 3.305, 12.503], [-2.862, 1.652, 12.503], [0.0, 0.0, 12.503], [-2.862, -1.652, 12.503], [-0.954, 4.957, 10.857], [-3.816, 3.305, 10.857], [-0.954, 1.652, 10.857], [-3.816, 0.0, 10.857], [-1.908, 3.305, 9.789], [-4.77, 1.652, 9.789], [-1.908, 0.0, 9.789], [-4.77, -1.652, 9.789], [0.0, 3.305, 8.72], [-2.862, 1.652, 8.72], [0.0, 0.0, 8.72], [-2.862, -1.652, 8.72], [-0.954, 4.957, 7.073], [-3.816, 3.305, 7.073], [-0.954, 1.652, 7.073], [-3.816, 0.0, 7.073]]}}, {"contact_thickness": "2 layers", "contact_strains": [-0.0123, -0.0123], "area_A2": 113.51, "weight": 0.695, "values": {"electron_barrier_eV": 0.191, "hole_barrier_eV": 1.244, "work_function_of_slab_underside_eV": 4.542, "vacuum_level_change_on_adding_sheet_eV": 0.698, "rigid_work_of_separation_J_per_m2": 0.241, "spacing_between_outer_planes_A": 3.424}, "largest_force_eV_per_A": 0.009, "structure_from_learned_potential": {"cell_A": [[11.449, 0.0, 0.0], [-5.724, 9.915, 0.0], [0.0, 0.0, 35.033]], "symbols": ["Sn", "Se", "Se", "Sn", "Se", "Se", "Sn", "Se", "Se", "Sn", "Se", "Se", "Sn", "Se", "Se", "Sn", "Se", "Se", "Sn", "Se", "Se", "Sn", "Se", "Se", "Sn", "Se", "Se", "Cl", "Cl", "Cl", "Cl", "Cl", "Cl", "Cl", "Cl", "Cl", "Cl", "Cl", "Cl", "Cl", "Ti", "Ti", "Ti", "Ti", "Ti", "Ti", "Ti", "Ti", "Ti", "Ti", "Ti", "Ti", "Ti", "C", "C", "C", "C", "C", "C", "C", "C", "C", "C", "C", "C", "C", "Ti", "Ti", "Ti", "Ti", "Ti", "Ti", "Ti", "Ti", "Ti", "Ti", "Ti", "Ti", "Ti", "Cl", "Cl", "Cl", "Cl", "Cl", "Cl", "Cl", "Cl", "Cl", "Cl", "Cl", "Cl", "Cl", "Cl", "Cl", "Cl", "Cl", "Cl", "Cl", "Cl", "Cl", "Cl", "Cl", "Cl", "Cl", "Cl", "Ti", "Ti", "Ti", "Ti", "Ti", "Ti", "Ti", "Ti", "Ti", "Ti", "Ti", "Ti", "Ti", "C", "C", "C", "C", "C", "C", "C", "C", "C", "C", "C", "C", "C", "Ti", "Ti", "Ti", "Ti", "Ti", "Ti", "Ti", "Ti", "Ti", "Ti", "Ti", "Ti", "Ti", "Cl", "Cl", "Cl", "Cl", "Cl", "Cl", "Cl", "Cl", "Cl", "Cl", "Cl", "Cl", "Cl"], "positions_A": [[4.057, 6.552, 26.454], [4.053, 8.749, 28.033], [5.967, 7.656, 24.872], [2.148, 9.852, 26.455], [2.146, 12.056, 28.026], [4.059, 10.949, 24.874], [0.242, 13.159, 26.45], [0.244, 15.362, 28.024], [2.156, 14.253, 24.866], [7.874, 6.547, 26.445], [7.874, 8.75, 28.028], [9.773, 7.653, 24.86], [5.965, 9.854, 26.461], [5.961, 12.062, 28.028], [7.863, 10.96, 24.872], [4.059, 13.157, 26.448], [4.057, 15.363, 28.018], [5.966, 14.263, 24.86], [11.689, 6.549, 26.436], [11.685, 8.745, 28.022], [13.599, 7.658, 24.864], [9.778, 9.853, 26.451], [9.777, 12.059, 28.024], [11.681, 10.951, 24.875], [7.873, 13.16, 26.448], [7.866, 15.362, 28.021], [9.785, 14.274, 24.873], [0.002, -0.001, 21.413], [3.092, 0.76, 21.4], [0.884, 3.044, 21.409], [-1.324, 5.34, 21.413], [-3.523, 7.627, 21.412], [6.168, 1.532, 21.39], [3.963, 3.804, 21.392], [1.763, 6.095, 21.41], [-0.432, 8.393, 21.409], [9.244, 2.294, 21.407], [7.036, 4.578, 21.397], [4.838, 6.859, 21.408], [2.643, 9.156, 21.409], [6.166, 8.136, 19.74], [-2.197, 8.898, 19.736], [1.323, 1.271, 19.737], [-0.879, 3.562, 19.738], [-3.081, 5.85, 19.736], [0.884, 9.662, 19.733], [4.406, 2.034, 19.726], [2.202, 4.321, 19.733], [0.002, 6.611, 19.739], [9.69, 0.511, 19.739], [7.488, 2.801, 19.73], [5.283, 5.086, 19.73], [3.083, 7.373, 19.738], [-3.962, 9.405, 18.616], [4.846, 0.252, 18.61], [2.641, 2.54, 18.61], [0.44, 4.83, 18.614], [-1.76, 7.118, 18.615], [7.928, 1.018, 18.612], [5.724, 3.306, 18.607], [3.521, 5.593, 18.612], [1.322, 7.88, 18.614], [-0.44, 1.78, 18.616], [8.808, 4.07, 18.612], [6.605, 6.357, 18.614], [4.404, 8.644, 18.617], [-0.001, 0.002, 17.494], [3.081, 0.763, 17.49], [0.878, 3.052, 17.492], [-1.322, 5.342, 17.493], [-3.524, 7.629, 17.493], [6.165, 1.527, 17.488], [3.96, 3.816, 17.488], [1.759, 6.104, 17.492], [-0.44, 8.39, 17.492], [9.248, 2.291, 17.492], [7.045, 4.58, 17.49], [4.842, 6.868, 17.492], [2.642, 9.154, 17.493], [6.165, 8.135, 15.819], [-2.202, 8.898, 15.819], [1.321, 1.271, 15.819], [-0.881, 3.559, 15.819], [-3.082, 5.847, 15.819], [0.881, 9.66, 15.819], [4.403, 2.034, 15.819], [2.202, 4.322, 15.819], [0.0, 6.61, 15.819], [9.687, 0.508, 15.819], [7.486, 2.796, 15.819], [5.284, 5.084, 15.819], [3.082, 7.372, 15.819], [0.0, 0.0, 12.596], [3.082, 0.763, 12.596], [0.881, 3.051, 12.596], [-1.321, 5.339, 12.596], [-3.523, 7.627, 12.596], [6.165, 1.525, 12.596], [3.963, 3.813, 12.596], [1.761, 6.101, 12.596], [-0.44, 8.389, 12.596], [9.247, 2.288, 12.596], [7.045, 4.576, 12.596], [4.844, 6.864, 12.596], [2.642, 9.152, 12.596], [6.165, 8.135, 10.918], [-2.202, 8.898, 10.918], [1.321, 1.271, 10.918], [-0.881, 3.559, 10.918], [-3.082, 5.847, 10.918], [0.881, 9.66, 10.918], [4.403, 2.034, 10.918], [2.202, 4.322, 10.918], [0.0, 6.61, 10.918], [9.687, 0.508, 10.918], [7.486, 2.796, 10.918], [5.284, 5.084, 10.918], [3.082, 7.372, 10.918], [-3.963, 9.406, 9.798], [4.844, 0.254, 9.798], [2.642, 2.542, 9.798], [0.44, 4.83, 9.798], [-1.761, 7.118, 9.798], [7.926, 1.017, 9.798], [5.724, 3.305, 9.798], [3.523, 5.593, 9.798], [1.321, 7.881, 9.798], [-0.44, 1.78, 9.798], [8.807, 4.068, 9.798], [6.605, 6.356, 9.798], [4.403, 8.644, 9.798], [0.0, 0.0, 8.676], [3.082, 0.763, 8.676], [0.881, 3.051, 8.676], [-1.321, 5.339, 8.676], [-3.523, 7.627, 8.676], [6.165, 1.525, 8.676], [3.963, 3.813, 8.676], [1.761, 6.101, 8.676], [-0.44, 8.389, 8.676], [9.247, 2.288, 8.676], [7.045, 4.576, 8.676], [4.844, 6.864, 8.676], [2.642, 9.152, 8.676], [6.165, 8.135, 7.0], [-2.202, 8.898, 7.0], [1.321, 1.271, 7.0], [-0.881, 3.559, 7.0], [-3.082, 5.847, 7.0], [0.881, 9.66, 7.0], [4.403, 2.034, 7.0], [2.202, 4.322, 7.0], [0.0, 6.61, 7.0], [9.687, 0.508, 7.0], [7.486, 2.796, 7.0], [5.284, 5.084, 7.0], [3.082, 7.372, 7.0]]}, "structure_after_dft": {"cell_A": [[11.449, 0.0, 0.0], [-5.724, 9.915, 0.0], [0.0, 0.0, 35.033]], "symbols": ["Sn", "Se", "Se", "Sn", "Se", "Se", "Sn", "Se", "Se", "Sn", "Se", "Se", "Sn", "Se", "Se", "Sn", "Se", "Se", "Sn", "Se", "Se", "Sn", "Se", "Se", "Sn", "Se", "Se", "Cl", "Cl", "Cl", "Cl", "Cl", "Cl", "Cl", "Cl", "Cl", "Cl", "Cl", "Cl", "Cl", "Ti", "Ti", "Ti", "Ti", "Ti", "Ti", "Ti", "Ti", "Ti", "Ti", "Ti", "Ti", "Ti", "C", "C", "C", "C", "C", "C", "C", "C", "C", "C", "C", "C", "C", "Ti", "Ti", "Ti", "Ti", "Ti", "Ti", "Ti", "Ti", "Ti", "Ti", "Ti", "Ti", "Ti", "Cl", "Cl", "Cl", "Cl", "Cl", "Cl", "Cl", "Cl", "Cl", "Cl", "Cl", "Cl", "Cl", "Cl", "Cl", "Cl", "Cl", "Cl", "Cl", "Cl", "Cl", "Cl", "Cl", "Cl", "Cl", "Cl", "Ti", "Ti", "Ti", "Ti", "Ti", "Ti", "Ti", "Ti", "Ti", "Ti", "Ti", "Ti", "Ti", "C", "C", "C", "C", "C", "C", "C", "C", "C", "C", "C", "C", "C", "Ti", "Ti", "Ti", "Ti", "Ti", "Ti", "Ti", "Ti", "Ti", "Ti", "Ti", "Ti", "Ti", "Cl", "Cl", "Cl", "Cl", "Cl", "Cl", "Cl", "Cl", "Cl", "Cl", "Cl", "Cl", "Cl"], "positions_A": [[4.058, 6.553, 26.339], [4.057, 8.752, 27.914], [5.969, 7.654, 24.752], [2.147, 9.852, 26.338], [2.151, 12.054, 27.915], [4.055, 10.95, 24.752], [0.242, 13.159, 26.348], [0.245, 15.367, 27.915], [2.155, 14.253, 24.758], [7.875, 6.55, 26.335], [7.871, 8.754, 27.913], [9.774, 7.652, 24.748], [5.963, 9.856, 26.337], [5.96, 12.06, 27.913], [7.864, 10.964, 24.758], [4.058, 13.158, 26.335], [4.059, 15.364, 27.909], [5.966, 14.265, 24.748], [11.688, 6.551, 26.329], [11.687, 8.748, 27.911], [13.598, 7.653, 24.749], [9.776, 9.854, 26.341], [9.776, 12.059, 27.916], [11.68, 10.952, 24.765], [7.87, 13.164, 26.34], [7.87, 15.367, 27.911], [9.788, 14.27, 24.765], [0.002, -0.0, 21.342], [3.092, 0.761, 21.324], [0.884, 3.045, 21.335], [-1.324, 5.34, 21.341], [-3.523, 7.627, 21.339], [6.167, 1.533, 21.313], [3.962, 3.806, 21.314], [1.761, 6.096, 21.338], [-0.433, 8.394, 21.335], [9.243, 2.295, 21.333], [7.036, 4.578, 21.321], [4.837, 6.859, 21.334], [2.643, 9.158, 21.337], [6.164, 8.135, 19.662], [-2.2, 8.897, 19.658], [1.322, 1.27, 19.658], [-0.881, 3.56, 19.66], [-3.083, 5.848, 19.658], [0.882, 9.661, 19.655], [4.404, 2.033, 19.647], [2.201, 4.32, 19.655], [0.0, 6.61, 19.661], [9.688, 0.51, 19.661], [7.486, 2.799, 19.651], [5.282, 5.085, 19.651], [3.081, 7.372, 19.66], [-3.963, 9.405, 18.56], [4.845, 0.252, 18.555], [2.64, 2.541, 18.555], [0.439, 4.831, 18.56], [-1.76, 7.118, 18.56], [7.928, 1.017, 18.557], [5.725, 3.306, 18.551], [3.52, 5.594, 18.557], [1.321, 7.88, 18.56], [-0.44, 1.78, 18.561], [8.808, 4.07, 18.558], [6.605, 6.357, 18.558], [4.403, 8.644, 18.562], [-0.0, -0.0, 17.466], [3.082, 0.761, 17.462], [0.88, 3.05, 17.464], [-1.32, 5.339, 17.465], [-3.523, 7.627, 17.465], [6.166, 1.525, 17.46], [3.962, 3.814, 17.46], [1.76, 6.102, 17.464], [-0.44, 8.388, 17.464], [9.249, 2.288, 17.464], [7.046, 4.578, 17.461], [4.843, 6.866, 17.464], [2.643, 9.152, 17.465], [6.165, 8.135, 15.782], [-2.202, 8.898, 15.782], [1.321, 1.271, 15.782], [-0.881, 3.559, 15.782], [-3.082, 5.847, 15.782], [0.881, 9.66, 15.782], [4.403, 2.034, 15.782], [2.202, 4.322, 15.782], [0.0, 6.61, 15.782], [9.687, 0.508, 15.782], [7.486, 2.796, 15.782], [5.284, 5.084, 15.782], [3.082, 7.372, 15.782], [0.0, 0.0, 12.67], [3.082, 0.763, 12.67], [0.881, 3.051, 12.67], [-1.321, 5.339, 12.67], [-3.523, 7.627, 12.67], [6.165, 1.525, 12.67], [3.963, 3.813, 12.67], [1.761, 6.101, 12.67], [-0.44, 8.389, 12.67], [9.247, 2.288, 12.67], [7.045, 4.576, 12.67], [4.844, 6.864, 12.67], [2.642, 9.152, 12.67], [6.165, 8.135, 10.99], [-2.202, 8.898, 10.99], [1.321, 1.271, 10.99], [-0.881, 3.559, 10.99], [-3.082, 5.847, 10.99], [0.881, 9.66, 10.99], [4.403, 2.034, 10.99], [2.202, 4.322, 10.99], [0.0, 6.61, 10.99], [9.687, 0.508, 10.99], [7.486, 2.796, 10.99], [5.284, 5.084, 10.99], [3.082, 7.372, 10.99], [-3.963, 9.406, 9.894], [4.844, 0.254, 9.894], [2.642, 2.542, 9.894], [0.44, 4.83, 9.894], [-1.761, 7.118, 9.894], [7.926, 1.017, 9.894], [5.724, 3.305, 9.894], [3.523, 5.593, 9.894], [1.321, 7.881, 9.894], [-0.44, 1.78, 9.894], [8.807, 4.068, 9.894], [6.605, 6.356, 9.894], [4.403, 8.644, 9.894], [0.0, 0.0, 8.8], [3.082, 0.763, 8.8], [0.881, 3.051, 8.8], [-1.321, 5.339, 8.8], [-3.523, 7.627, 8.8], [6.165, 1.525, 8.8], [3.963, 3.813, 8.8], [1.761, 6.101, 8.8], [-0.44, 8.389, 8.8], [9.247, 2.288, 8.8], [7.045, 4.576, 8.8], [4.844, 6.864, 8.8], [2.642, 9.152, 8.8], [6.165, 8.135, 7.118], [-2.202, 8.898, 7.118], [1.321, 1.271, 7.118], [-0.881, 3.559, 7.118], [-3.082, 5.847, 7.118], [0.881, 9.66, 7.118], [4.403, 2.034, 7.118], [2.202, 4.322, 7.118], [0.0, 6.61, 7.118], [9.687, 0.508, 7.118], [7.486, 2.796, 7.118], [5.284, 5.084, 7.118], [3.082, 7.372, 7.118]]}}], "notes_on_the_results": {"notes": ["in the slab's own method the sheet's conduction edge lies at +0.01 eV from the Fermi level, so with 0.1 eV of smearing electrons enter that band and hold the Fermi level there; the electron barrier uses HSE06's edge with its spin–orbit shift, which lies at +0.19 eV from that one"]}, "run_times": ["starting structure from the learned potential PET-MAD, 2 runs (49 to 157 atoms): 21 to 46 s each on 16 vCPUs (AMD EPYC).", "r²SCAN+rVV10 relaxation in our DFT code (49 atoms): 223 s on 16 vCPUs (AMD EPYC).", "r²SCAN+rVV10 single point in our DFT code (49 atoms): 265 s on 16 vCPUs (AMD EPYC).", "r²SCAN+rVV10 single points on the whole and its two parts in our DFT code (49 atoms): 94 s on 16 vCPUs (AMD EPYC).", "r²SCAN+rVV10 relaxation in our DFT code (157 atoms): 683 s on 60 vCPUs (AMD EPYC).", "r²SCAN+rVV10 single point in our DFT code (157 atoms): 354 s on 60 vCPUs (AMD EPYC).", "r²SCAN+rVV10 single points on the whole and its two parts in our DFT code (157 atoms): 317 s on 60 vCPUs (AMD EPYC)."]}